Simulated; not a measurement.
{"film": "amorphous In–Zn oxide (In:Zn = 1:3)", "defect": "an added H₂ molecule", "method": "Plane-wave PAW DFT in our DFT code, at the one k-point (¼, ¼, ¼) and at the film's own fixed lattice. r²SCAN found the structures, with the middle of a smooth cutoff at 330 eV in the searches and then at 540 eV. HSE06, DD-PBE0 and HISS are single points at those structures, at 510 eV. DD-PBE0 has 1/ε∞ = 0.252 of exact exchange, by the film's calculated ε∞, and HISS is a double range-separated hybrid. An even number of electrons was relaxed without spin, and then tested for a lower magnetic state in r²SCAN, but in the hybrids only at saddles with a narrow gap. \"HSE06, relaxed\" is no single point, but has each structure converged again in HSE06. At each charge DFT relaxed starting structures about the site, and for a full shell that stayed there a learned potential proposed more. The lowest form at the site was taken, which needn't be the lowest in the cell. Where hops were searched, it then settled, step by step, into any lower minimum that it reaches with its electrons kept, either over less than 0.2 eV or, if that minimum is no hop away, by a way no higher than its lowest hop. Values are for the settled form unless they say otherwise. Only intact H₂ was searched, and a split pair may lie lower. Its turning is treated as a harmonic vibration, which is crude in a wide void. A formation energy has the Fermi level at the conduction edge, counts O from ½O₂ and H from ½H₂ at rest, and has Kumagai and Oba's correction for a charge's images. A level (q/q′) is the Fermi level at which those charges tie. Levels are counted from the same method's conduction edge in the perfect cell, with its atoms at rest, so a negative one is in the gap and a positive one in the band. A hop moves an O or H by over 1.5 Å to another site, or changes what an H is bonded to. It keeps any trapped electrons at every minimum and saddle on its way, and in r²SCAN has a barrier back of at least 0.15 eV. Its barrier is r²SCAN's highest saddle over the start, with no zero-point energy or correction for images. Where it has several, those within 0.1 eV of that one were tested too, and some lower ones, as where its prefactor is large. Its rate adds the waiting time over any of them that lengthens the wait by a quarter or more in some method. An untested one may still be the slowest. A rate is along that one way, and counts no time in any minimum but the start. A hop's end may fall further. A single hop may be undone, so these aren't the activation energies of diffusion. Rates are from harmonic transition-state theory with quantum modes and no thermal expansion, times Skodje and Truhlar's tunnelling factor for a parabolic barrier. A prefactor is one saddle's rate divided by exp(−barrier/kT), so it includes the zero-point energy, which the barrier leaves out. Every method's rate has r²SCAN's prefactor, in which any other mode within 15 cm⁻¹ of zero counts as 15. A site that has no such form, as one that traps nothing, has no value. A hop is a site's lowest of its sort in r²SCAN, even where the defect would sooner ionise. A site has no value where none of that sort was converged, and may have none where its search suggests a lower one, so those that have one needn't be typical. Nor has it one in a method in which the hop is shallow, with a filled level at its start or a counted saddle over the conduction edge or within 0.3 eV of it. Two sites of a cell that give the same values, as where they lead to one form, count once. Each quantity is over the sites that have it in all the methods shown, and a method that lacks over a fifth of its sites isn't shown. Sites are grouped by the metals about the vacant site, the hydroxyl's O or the hydride, and for a level about the O that was taken out.", "film's_making": "The film is modelled by 7 cubic, periodic and stoichiometric cells of 153 atoms, with no surface and no hydrogen of their own. A learned potential cooled each from a melt, at 30 K/ps from 1,900 to 700 K, at no pressure. Most compositions were cooled more slowly, but those like this one then tend to crystallise. 3 more of this film's cells were dropped for beginning to crystallise. r²SCAN relaxed the cells to zero pressure, though a cube keeps a shear stress of about 1 GPa, and aged them: it put a vacancy (neutral, and +2) or a proton at each O, or a hydride beside each metal atom, relaxed, undid that and relaxed again, and kept any form that was over 0.04 eV lower with no O–O or metal–metal bond. A wider search can still find lower ones. A sputtered or ALD film isn't made so, and its structure may differ.", "known_errors": {"levels": "At 34 sites r²SCAN's search was repeated with twice the effort and another seed. Of their 60 forms, 49 kept their energy within 0.05 eV. Seven came out lower, by up to 0.4 eV (about 30% of r²SCAN's gap), and four higher, by up to 0.75. Forms in five compositions were relaxed again in cells eight times as large, in r²SCAN at the lower cutoff and with no new search. Some bare vacancies then gave their electrons to the band, and fell by 0.4 to 1.5 eV (30% of r²SCAN's gap or more), so the small cell can hold forms that a film wouldn't. They were all three neutral ones whose filled level lay within 0.3 eV of the conduction edge, three of 13 from there to 0.7, and seven of nine at +1 within 0.6, but none of 13 deeper forms. With electrons kept at the defect, 39 levels moved by 0.05 eV (root mean square; 4% of that gap), and 81 formation energies by 0.06, but 20 others, in which more than five atoms move over 0.5 Å, by 0.18 (15%). At the same structures, 16 r²SCAN levels differed in VASP by 0.04 eV, and 40 formation energies by 0.07 (root mean squares; 3 and 5% of the gap). From each method's conduction edge, 29 levels lay on average 0.57 eV higher in r²SCAN than in the RPA with G₀W₀'s edge, and 0.40 higher in HSE06 (19 and 14% of G₀W₀'s gap). DD-PBE0's and HISS's differed from the RPA's by 2 and 5% of it (root mean squares), though their gaps are 17% wider.", "hops": "At 34 sites r²SCAN's search was repeated with twice the effort and another seed. Of their 50 lowest barriers, 37 stayed within 0.05 eV. The rest moved by a median of 24%, and three several-fold, mostly as the defect began in another form. At the full cutoff and with opposite finite differences, 12 hops' r²SCAN prefactors moved by 0.08 of a decade (root mean square; 20%), but the harmonic approximation itself wasn't tested. Converged again in cells eight times as large, in r²SCAN at the lower cutoff, 61 barriers moved by 0.10 eV (root mean square; 12% of their mean), and most where the defect rearranges the film widely. Nine more had saddles whose filled level lay over r²SCAN's conduction edge or within 0.3 eV of it, and at least four of those ionised. Even with their electrons kept at the defect, the nine fell by 25% on average (17% in HSE06 at those structures), and two by over 75%. At the same structures, 31 r²SCAN barriers differed in VASP by 0.05 eV (root mean square; 6%). Against the RPA at the same structures, 36 barriers of defects with H were on average 12% lower in r²SCAN, and 7 to 8% in HSE06 and DD-PBE0, while HISS's scattered by 12%. For 24 of bare vacancies, the root mean square difference was 5% in HSE06 and DD-PBE0, 10% in r²SCAN and 14% in HISS."}, "lab_check": {"levels": "We found no measured energy of H₂ in such a film, so that is unchecked. In crystalline ZnO, r²SCAN's harmonic H–H stretch was 1.4% under the one that measured lines imply.", "hops": "We found no measured barrier or rate that is known to be this defect's, so these values are unchecked. Models of films' anneals and transistors' drift that were built on like calculations have missed their tests against measurements."}, "density_g/cm³": 6.03, "sites": "7 in 7 cells, each chosen beside its cell's widest void", "mean_gap_eV": {"r²SCAN": 0.94, "HSE06": 2.06, "DD-PBE0": 2.76, "HISS": 2.94, "HSE06, relaxed": 2.1}, "the formation energy at charge 0, where H₂ stays whole, in eV": {"sites": 5, "mean": {"r²SCAN": 0.33, "HSE06": 0.45, "DD-PBE0": 0.44, "HISS": 0.37, "HSE06, relaxed": 0.45}, "standard_deviation": {"r²SCAN": 0.21, "HSE06": 0.24, "DD-PBE0": 0.24, "HISS": 0.27, "HSE06, relaxed": 0.24}, "least": {"r²SCAN": 0.11, "HSE06": 0.19, "DD-PBE0": 0.18, "HISS": 0.05, "HSE06, relaxed": 0.2}, "most": {"r²SCAN": 0.66, "HSE06": 0.83, "DD-PBE0": 0.82, "HISS": 0.78, "HSE06, relaxed": 0.83}}, "the barrier of the lowest hop found at charge 0 (from H₂ to one H on metal and a hydroxyl), in eV": {"sites": 5, "mean": {"r²SCAN": 0.39, "HSE06": 0.37, "DD-PBE0": 0.38, "HISS": 0.43, "HSE06, relaxed": 0.37}, "standard_deviation": {"r²SCAN": 0.16, "HSE06": 0.15, "DD-PBE0": 0.15, "HISS": 0.15, "HSE06, relaxed": 0.15}, "least": {"r²SCAN": 0.24, "HSE06": 0.23, "DD-PBE0": 0.24, "HISS": 0.3, "HSE06, relaxed": 0.24}, "most": {"r²SCAN": 0.59, "HSE06": 0.57, "DD-PBE0": 0.58, "HISS": 0.63, "HSE06, relaxed": 0.57}}, "log10 of the rate per second of the lowest hop found at charge 0 (from H₂ to one H on metal and a hydroxyl), at 100 °C": {"sites": 5, "mean": {"r²SCAN": 7.9, "HSE06": 8.1, "DD-PBE0": 8.0, "HISS": 7.4, "HSE06, relaxed": 8.1}, "standard_deviation": {"r²SCAN": 2.4, "HSE06": 2.4, "DD-PBE0": 2.4, "HISS": 2.3, "HSE06, relaxed": 2.3}}, "log10 of the rate per second of the lowest hop found at charge 0 (from H₂ to one H on metal and a hydroxyl), at 250 °C": {"sites": 5, "mean": {"r²SCAN": 9.1, "HSE06": 9.3, "DD-PBE0": 9.2, "HISS": 8.7, "HSE06, relaxed": 9.3}, "standard_deviation": {"r²SCAN": 1.8, "HSE06": 1.8, "DD-PBE0": 1.8, "HISS": 1.8, "HSE06, relaxed": 1.8}}, "log10 of the rate per second of the lowest hop found at charge 0 (from H₂ to one H on metal and a hydroxyl), at 400 °C": {"sites": 5, "mean": {"r²SCAN": 9.8, "HSE06": 9.9, "DD-PBE0": 9.9, "HISS": 9.5, "HSE06, relaxed": 9.9}, "standard_deviation": {"r²SCAN": 1.5, "HSE06": 1.5, "DD-PBE0": 1.5, "HISS": 1.5, "HSE06, relaxed": 1.5}}, "the barrier of the lowest hop found at charge 0 (H₂ moves to another place), in eV": {"sites": 5, "mean": {"r²SCAN": 0.9, "HSE06": 0.88, "DD-PBE0": 0.88, "HISS": 0.9, "HSE06, relaxed": 0.88}, "standard_deviation": {"r²SCAN": 0.53, "HSE06": 0.55, "DD-PBE0": 0.55, "HISS": 0.61, "HSE06, relaxed": 0.55}, "least": {"r²SCAN": 0.35, "HSE06": 0.3, "DD-PBE0": 0.31, "HISS": 0.28, "HSE06, relaxed": 0.3}, "most": {"r²SCAN": 1.62, "HSE06": 1.63, "DD-PBE0": 1.63, "HISS": 1.75, "HSE06, relaxed": 1.63}}, "log10 of the rate per second of the lowest hop found at charge 0 (H₂ moves to another place), at 100 °C": {"sites": 5, "mean": {"r²SCAN": 0.3, "HSE06": 0.6, "DD-PBE0": 0.5, "HISS": 0.3, "HSE06, relaxed": 0.5}, "standard_deviation": {"r²SCAN": 7.8, "HSE06": 7.9, "DD-PBE0": 8.0, "HISS": 8.8, "HSE06, relaxed": 8.0}}, "log10 of the rate per second of the lowest hop found at charge 0 (H₂ moves to another place), at 250 °C": {"sites": 5, "mean": {"r²SCAN": 3.8, "HSE06": 4.0, "DD-PBE0": 3.9, "HISS": 3.8, "HSE06, relaxed": 4.0}, "standard_deviation": {"r²SCAN": 5.6, "HSE06": 5.7, "DD-PBE0": 5.7, "HISS": 6.3, "HSE06, relaxed": 5.7}}, "log10 of the rate per second of the lowest hop found at charge 0 (H₂ moves to another place), at 400 °C": {"sites": 5, "mean": {"r²SCAN": 5.7, "HSE06": 5.8, "DD-PBE0": 5.8, "HISS": 5.7, "HSE06, relaxed": 5.8}, "standard_deviation": {"r²SCAN": 4.4, "HSE06": 4.5, "DD-PBE0": 4.5, "HISS": 4.9, "HSE06, relaxed": 4.5}}}